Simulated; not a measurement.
{"material": "amorphous Si₆₅B₂₇Al₈ oxide", "nominal_atomic_percent": {"Al": 2.83, "B": 9.56, "O": 64.6, "Si": 23.01}, "how_its_cells_were_made": "The learned potential PET-MAD-S 1.6 cooled 6 melts of about 98 atoms (starting temperature 4300 to 4500 K) at 120 K/ps, with its pressure corrected to DFT's, to 45% of their starting temperature, and then to 300 K in a few ps. VASP, in r²SCAN+rVV10 without spin, then relaxed each glass's atoms and volume at 0 K. Springs kept the hot anions from pairing. So fast a quench leaves more disorder than a real glass has, and the composition may really crystallise or unmix.", "cell": "Number 1 of 5. One cell's values scatter about the glass's.", "atoms_in_the_cell": {"Al": 3, "B": 9, "O": 64, "Si": 23}, "structure": {"method": "A learned potential's quench, last relaxed in r²SCAN+rVV10 by our DFT code.", "cubic_cell_side_angstrom": 11.49, "positions_angstrom": {"Al": [[10.34, 9.9, 7.74], [4.51, 8.6, 2.82], [2.73, 6.45, 1.36]], "B": [[7.15, 8.73, 1.9], [8.07, 2.89, 11.32], [8.08, 6.81, 8.36], [0.56, 7.62, 0.09], [10.53, 1.81, 11.3], [1.93, 2.15, 7.48], [9.27, 3.07, 7.85], [1.75, 6.43, 7.87], [9.39, 0.75, 6.75]], "O": [[7.05, 0.17, 10.21], [2.13, 10.15, 7.34], [5.03, 7.43, 10.32], [10.1, 3.86, 8.6], [0.44, 10.86, 0.16], [5.81, 4.54, 6.63], [9.74, 1.83, 7.55], [2.45, 5.79, 8.83], [1.4, 7.56, 1.14], [2.31, 10.78, 4.82], [10.84, 8.44, 6.69], [1.41, 0.2, 2.49], [0.47, 5.99, 7.56], [4.56, 0.61, 9.27], [11.19, 9.91, 9.24], [6.87, 7.99, 0.75], [11.01, 1.56, 1.03], [10.26, 11.22, 6.65], [4.03, 7.61, 4.16], [3.21, 2.4, 7.92], [8.37, 10.73, 4.11], [6.75, 9.99, 6.22], [10.36, 8.92, 3.9], [6.03, 0.41, 4.65], [5.1, 0.75, 0.39], [6.18, 9.06, 2.76], [3.7, 0.96, 3.46], [9.0, 1.77, 11.19], [0.92, 2.9, 7.94], [8.15, 0.79, 6.16], [9.42, 10.64, 11.05], [6.2, 5.56, 0.08], [1.64, 1.14, 6.6], [6.24, 4.16, 9.25], [7.14, 7.52, 7.66], [5.85, 2.11, 7.63], [4.83, 2.77, 4.98], [5.91, 2.01, 2.67], [11.15, 2.0, 10.15], [10.96, 8.49, 0.03], [0.75, 4.26, 10.2], [9.38, 6.59, 7.92], [8.47, 9.09, 2.05], [2.8, 5.66, 2.88], [10.34, 10.95, 2.34], [3.46, 5.16, 5.46], [2.74, 8.81, 9.66], [0.68, 6.8, 10.48], [10.41, 6.51, 5.4], [7.76, 6.3, 9.57], [6.89, 2.64, 0.4], [8.46, 8.28, 5.56], [8.35, 4.09, 10.82], [2.79, 5.44, 11.45], [8.67, 9.51, 7.98], [5.3, 5.23, 3.99], [5.07, 9.95, 10.6], [7.54, 0.29, 1.26], [2.18, 7.58, 7.28], [4.48, 8.92, 8.08], [4.39, 7.34, 1.38], [8.07, 3.56, 7.46], [3.45, 9.94, 2.57], [4.09, 0.29, 6.67]], "Si": [[7.69, 8.86, 6.89], [2.55, 11.33, 6.3], [10.67, 6.74, 7.01], [4.4, 8.77, 9.72], [0.01, 3.29, 9.19], [7.09, 5.06, 10.31], [8.24, 0.17, 11.3], [1.72, 5.55, 10.28], [4.46, 1.35, 7.84], [6.49, 3.6, 7.74], [3.81, 6.03, 4.07], [4.9, 4.36, 5.31], [5.42, 0.01, 10.46], [2.73, 11.16, 3.29], [9.34, 9.95, 3.1], [6.3, 1.39, 1.27], [10.0, 8.09, 5.2], [0.11, 0.1, 1.56], [7.33, 11.19, 5.27], [5.09, 1.53, 3.99], [5.62, 7.07, 0.3], [10.9, 9.91, 10.8], [2.82, 8.87, 8.0]]}}, "density": {"method": "The volume that VASP's r²SCAN+rVV10 gave after the learned potential's quench.", "known_error": "It was 4% from the measured density (root mean square) in 45 oxide glasses and dense films.", "g_per_cm3": 2.02}, "thermal_conductivity": {"method": "Calculated by the harmonic theory of Allen and Feldman, in r²SCAN+rVV10 without spin, by our plane-wave PAW DFT code. That relaxed the cell's atoms again at its volume, to 0.003 eV/Å, and found its force constants by perturbation theory, at 500 eV and Γ. They were interpolated to 4×4×4 wavevectors, with the long-ranged forces of the Born charges. A mode's diffusivity sums its couplings to the others by the heat flux, and we gave that sum's delta function a Gaussian's standard deviation of 1.6 meV, which is four spacings of the lower half of the modes. The modes have Bose–Einstein statistics, and the structure is frozen at every temperature. Anharmonicity, the long free paths of sound waves, any electrons' heat and a film's interfaces are left out.", "known_error": "It usually reads low, and it failed its check on films. For about 55 bulk oxide glasses at room temperature, it gave a median 0.8 of the measured value, and 0.65 to 1.1 for eight in ten. About a quarter of those were measured as diffusivities, which we multiplied by our own heat capacities. For 19 oxide and nitride films the median was 0.8 too, but that range was 0.5 to 1.6, and it predicted the changes between one laboratory's films no better than assuming none. In–Zn and In–Ga–Zn oxides read 0.45 to 0.75, and no oxide of Hf or Zr could be checked. Other temperatures are nearly unchecked, and the cold values can be much lower still, as Si₃N₄'s was at 100 K.", "at_300_k_w_per_m_k": 0.708, "along_x_y_and_z_at_300_k_w_per_m_k": [0.697, 0.67, 0.755], "by_temperature_w_per_m_k": {"100 K": 0.349, "150 K": 0.484, "200 K": 0.581, "250 K": 0.653, "300 K": 0.708, "400 K": 0.784, "500 K": 0.833, "600 K": 0.866}}, "dielectric_response": {"method": "Perturbation theory in r²SCAN+rVV10 by our DFT code, on a shifted 2×2×2 mesh, with the ions' part from the harmonic modes at Γ. One soft mode can dominate that part in a cell.", "known_error": "These weren't themselves checked against measurements. In 356 oxide cells both constants were a median 2% above those of a method in VASP, whose static constant erred by about 25% against measured oxides. That one was 1.6 to 1.8 times too high for five of nine films with much La or Zr, and only 0.4 to 0.6 of the four highest measured constants, those of Nb₂O₅, SrTa₂O₆, LaLuO₃ and a bismuth borate.", "electronic_dielectric_constant": 2.07, "static_dielectric_constant": 3.5, "mean_born_charges_e": {"Al": 2.51, "B": 2.16, "O": -1.54, "Si": 3.11}}, "notes_on_the_results": {"remarks": ["One melt gave no relaxation. The relaxation stalled."]}, "run_times": ["r²SCAN+rVV10 relaxation, perturbation theory with a field and Allen–Feldman sums in our DFT code (99 atoms): 637 s on 16 vCPUs (AMD EPYC)."]}